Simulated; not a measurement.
{"film": "amorphous SiO₂ of ordinary density, built by bond switching", "gas": "CO₂", "method": "Plane-wave PAW DFT in VASP 6.6.1, at Γ, in fixed periodic cells with one neutral molecule or atom of the gas. The learned potential PET-MAD-S 1.6, with D3, proposed the sites and paths, and chose the optimiser's steps. Any structure here was then relaxed on r²SCAN+rVV10's own forces, with a cutoff of 400 eV and VASP's standard PAW datasets for most non-metals. Those settings also gave the vibrations, and leave multiple bonds such as N₂'s about 1% too long. Energies are single points at those structures, with more accurate datasets and a cutoff of 600 eV, in r²SCAN+rVV10, rev-vdW-DF2, PBE0-D3(BJ) and r²SCAN. The last lacks long-range dispersion, and any of them may prefer another site or path than the first's. Spin is assumed to be absent. Energies have no zero-point or thermal term, unless they say so.", "cells": "The film is modelled by 5 periodic cells, with no surface, which were chosen from 12 for a low energy and a wide gap. Each was built from chosen groups, with no dangling bond, by Wooten, Winer and Weaire's bond switching on our own rough springs, at a chosen 2.2 g/cm³, so its chemistry is assumed, and a deposited film has more defects. The learned potential PET-MAD-S 1.6 then relaxed each, with or without a brief anneal, and kept whichever of 50 or more local disturbances lowered it, and r²SCAN+rVV10 relaxed it to zero stress. This case tried 5 of them, with their atoms relaxed again in VASP.", "check_against_measurements": "This case has no verdict of its own. r²SCAN+rVV10's medians, with zero-point energy, were compared with measurements by marks that were set beforehand. Plain, melt-quenched amorphous SiO₂ passes, against silica glass. For He, Ne, H₂, O₂, Ar and N₂ the barriers to diffusion are off by 0.11 eV (14%) on average, and the permeabilities, at 200 to 1,000 °C, by a factor of 5. With Kr too, the permeabilities' activation energies are off by 0.16 eV (19%). Ar's barriers are too high, and O₂'s and N₂'s too low. SiO₂ of ordinary density that was built by bond switching is too open: its permeabilities are about 30 times too high, and their activation energies just miss their mark of 25%. A looser set of four barriers to diffusion, whose real films may differ from these cells, is off by 44%, and misses its mark of 35%. He's in amorphous ZrSiO₄ is within 1%, and water's is too low by under 10% in SiO₂ and by about a quarter in porous SiCOH, but H₂'s in hydrogenated carbon is six times too high. Against membranes that probably have pores or defects, with no mark, the activation energies of He and H₂ in SiC:H are six to eight times too high, and in the most methylated SiCOH, He's is about 20% too high and CO₂'s a third of the measured one. So a deposited film may pass a gas far more easily than these cells do.", "known_errors": "These are of the barrier to permeation in r²SCAN+rVV10, with percentages of the values' mean size. A case's cells scatter by 0.42 eV (37%) on average, as a standard deviation, so a median of five is itself rough. In cells of 22 films, nearly all of light elements, eight k-points or single points in a second code (our DFT code) each moved it by under 0.01 eV (under 1%) on average. Relaxing at the final settings moved it by 0.02 eV (1%), mostly through one cell that fell by a fifth. In the learned potential, eight copies of the cell with one molecule lowered it by 0.04 eV (3%) on average, and by up to 0.12 eV, in the 20 that converged. A harder search from another seed gave the same value, to 0.03 eV, in 24 of 28 cells, a lower one in two, a higher one in one, and no path in one. ", "film_alone": {"atoms_in_a_cell": {"Si": 36, "O": 72}, "density_g_per_cm3": 2.24, "median_gap_at_Γ_eV": {"r²SCAN+rVV10": 6.28, "rev-vdW-DF2": 5.5, "PBE0-D3(BJ)": 8.31, "r²SCAN": 6.41}}, "definitions": "A cell's path is the lowest that was found on which the gas can go on without end, in any one direction, through the periodic film. A window is a narrow place between two voids, and a top is a maximum of the energy along a path. The barrier to permeation is the highest top's energy minus the free gas's, and is negative where the whole path lies below that. The barrier to diffusion is that top's energy minus the cell's lowest site's, for a gas that has come to equilibrium among the sites. The gas has to stay whole, with no new covalent bond, though it may bind to a metal's ion, and H₂O, NH₃, HF and H₂ to any cation. Nothing here includes pinholes, cracks, grain boundaries, pores wider than a cell or transport after a reaction, any of which can carry far more in a real film. The potential searched the windows, dropping any hop in which the gas reacts, and it alone shows that a path joins up. DFT converged those of its tops that could be the highest, and their rivals, and then relaxed to both sides of the highest. A ring is a loop of the film's bonds at that top. The gas is followed in straight lines from the top to the minima on both sides, and may cross the smallest ring well before or after the top, which counts only if that ring is still whole. A larger ring is also named if one was found around the gas at the top. A top's lowest vibration is taken for the one along the path, and is left out. The gas's vibrations are harmonic, with the film held. One whose force constant is negative or under 0.05 eV/Å² is listed as soft, and is raised to that wherever it's used. The film's strain energy is that of its atoms as they stand, with the gas taken away, minus the relaxed film's. Two of the film's atoms count as bonded up to 0.33 Å beyond their covalent radii's sum, but not a metal to a metal, Si or Ge, nor two cations that only share an edge. A bond is listed as broken or made only if their distance also changes by more than 0.5 Å.", "cells_with_a_value": 5, "median_barrier_to_permeation_eV": {"r²SCAN+rVV10": 0.54, "rev-vdW-DF2": 0.77, "PBE0-D3(BJ)": 0.75, "r²SCAN": 0.92}, "methods_with_dispersion_agree_on_that": {"on_the_sign": true, "spread_eV": 0.23, "as_a_percent_of_r²SCAN+rVV10's": 43}, "median_barrier_to_diffusion_eV": {"r²SCAN+rVV10": 1.11, "rev-vdW-DF2": 1.17, "PBE0-D3(BJ)": 1.16, "r²SCAN": 1.13}, "r²SCAN+rVV10's_medians_with_the_gas's_zero-point_energy_eV": {"permeation": 0.59, "diffusion": 1.13}, "rough_permeability": {"about": "By transition-state theory at each cell's highest top alone: (kT/h) × (q_top/q_gas) × exp(−E/kT) × L²/(3V) ÷ RT. E is the barrier to permeation with no zero-point energy, L the path's repeat and V the cell's volume. q_top is the partition function of the gas's vibrations there, less the lowest, and q_gas the free ideal gas's in a unit volume, both from the bottoms of their wells. Every method takes r²SCAN+rVV10's vibrations. For a dilute gas, the flux through a film is this times the difference in pressure, divided by the thickness. It leaves out other paths and tops, tunnelling, the film's own motion and any change in the film on heating. It's therefore uncertain by a power of ten at best, and by many where the barrier is high, the film is cold or the cells differ. At 25 °C the median cell's lowest site would be half full at about 1e4 Pa, above which the gas isn't dilute and this may not hold.", "median_log10_of_mol_per_m_s_Pa": {"25 °C": {"r²SCAN+rVV10": -26.3, "rev-vdW-DF2": -30.0, "PBE0-D3(BJ)": -29.7, "r²SCAN": -32.6}, "200 °C": {"r²SCAN+rVV10": -22.5, "rev-vdW-DF2": -24.9, "PBE0-D3(BJ)": -24.7, "r²SCAN": -26.5}, "400 °C": {"r²SCAN+rVV10": -20.6, "rev-vdW-DF2": -22.2, "PBE0-D3(BJ)": -22.1, "r²SCAN": -23.4}, "900 °C": {"r²SCAN+rVV10": -18.5, "rev-vdW-DF2": -19.4, "PBE0-D3(BJ)": -19.3, "r²SCAN": -20.1}}, "r²SCAN+rVV10's_in_each_cell": {"25 °C": [-17.4, -31.8, -26.3, -24.7, -28.9], "200 °C": [-16.7, -26.0, -22.5, -21.5, -24.0], "400 °C": [-16.3, -22.9, -20.6, -19.8, -21.5], "900 °C": [-15.7, -19.7, -18.5, -17.9, -18.8]}}, "by_cell": {"cell 1": {"search": "The potential tried 72 windows and relaxed 34 hops among 29 sites, in 20,410 force calls. The path repeats after 11.8 Å. DFT was run at 2 of its 6 tops, and at 1 of rival paths.", "highest_top": {"energy_above_the_free_gas_eV": {"r²SCAN+rVV10": 0.06, "rev-vdW-DF2": 0.22, "PBE0-D3(BJ)": 0.2, "r²SCAN": 0.39}, "r²SCAN+rVV10": {"it_is": "a converged saddle", "zero-point_energy_above_the_free_gas's_eV": 0.04, "gas's_wavenumbers_per_cm": [70, 140, 160, 240, 630, 640, 1350, 2420], "gas's_bonds_Å": [1.168, 1.168], "nearest_contacts_Å": "O···O 2.63, O···O 2.65, O···O 2.74, C···O 2.77, O···O 2.84, C···O 2.87", "gas's_Bader_charge": -0.02, "from_its_centre_to_the_untouched_film's_nearest_atom_Å": 2.42, "film's_largest_move_Å": "O 0.28", "film's_strain_energy_eV": 0.14, "film's_bonds_changed": "none", "gas's_atoms_from_its_centre_Å": "C 0.00 0.00 0.00; O -1.03 0.23 -0.50; O 1.03 -0.23 0.50", "film's_atoms_within_4_Å_of_that_centre": "O -0.64 -0.47 2.55; O -0.87 -2.51 0.76; O 0.41 -2.43 -1.46; O 2.30 -0.48 -1.78; O 2.00 2.33 0.60; Si -1.08 -2.01 2.29; O 1.03 1.58 -2.72; O 0.52 1.91 2.72; Si 1.84 -2.00 -2.07; O -1.08 2.84 -1.62; Si -0.60 -3.36 -0.61; Si 0.31 0.48 3.46; Si 2.52 0.96 -2.48; Si 1.23 3.04 1.83; Si 0.34 3.02 -2.37"}}, "barrier_to_diffusion_eV": {"r²SCAN+rVV10": 0.61, "rev-vdW-DF2": 0.71, "PBE0-D3(BJ)": 0.68, "r²SCAN": 0.63}, "the_step_across_that_top_in_r²SCAN+rVV10": {"gas's_move_Å": 2.2, "film's_largest_move_Å": 0.1, "smallest_ring_found_that_the_gas_passes_through": "Si₈O₈", "top_above_the_minima_on_its_two_sides,_at_the_relaxations'_settings_eV": [0.4, 0.18]}}, "cell 2": {"search": "The potential tried 71 windows and relaxed 13 hops among 29 sites, in 16,651 force calls. The path repeats after 11.5 Å. DFT was run at 1 of its 3 tops, and at 0 of rival paths.", "highest_top": {"energy_above_the_free_gas_eV": {"r²SCAN+rVV10": 0.89, "rev-vdW-DF2": 1.05, "PBE0-D3(BJ)": 1.08, "r²SCAN": 1.26}, "r²SCAN+rVV10": {"it_is": "a converged saddle", "zero-point_energy_above_the_free_gas's_eV": 0.05, "gas's_wavenumbers_per_cm": [120, 150, 260, 270, 610, 640, 1350, 2410], "gas's_bonds_Å": [1.167, 1.17], "nearest_contacts_Å": "C···O 2.38, O···O 2.56, O···O 2.69, O···O 2.73, O···O 2.73, C···O 2.76", "gas's_Bader_charge": -0.04, "from_its_centre_to_the_untouched_film's_nearest_atom_Å": 2.04, "film's_largest_move_Å": "O 0.51", "film's_strain_energy_eV": 0.55, "film's_bonds_changed": "none", "gas's_atoms_from_its_centre_Å": "C 0.00 0.01 0.00; O 1.16 0.11 0.01; O -1.16 -0.12 -0.01", "film's_atoms_within_4_Å_of_that_centre": "O -0.30 2.05 1.18; O 0.58 -0.06 2.67; O 0.00 0.99 -2.58; O -0.68 -2.75 0.11; O 1.50 -1.16 -2.19; Si -0.36 1.28 2.58; O -0.99 -1.51 -2.35; Si 0.20 -0.58 -2.95; Si -1.09 -2.87 -1.45; O -0.61 3.17 -1.10; O -1.90 0.78 2.75; Si 0.23 -1.62 3.05; Si -0.21 3.47 0.45; O -1.34 -1.82 2.69; O 0.93 -2.79 2.17; Si -0.34 2.58 -2.59; Si 0.09 -3.75 1.14; Si -2.48 -0.72 2.95; O 3.48 -1.76 -0.46; Si 2.81 -2.05 -1.91"}}, "barrier_to_diffusion_eV": {"r²SCAN+rVV10": 1.33, "rev-vdW-DF2": 1.41, "PBE0-D3(BJ)": 1.47, "r²SCAN": 1.41}, "the_step_across_that_top_in_r²SCAN+rVV10": {"gas's_move_Å": 7.2, "film's_largest_move_Å": 0.1, "smallest_ring_found_that_the_gas_passes_through": "Si₇O₇", "top_above_the_minima_on_its_two_sides,_at_the_relaxations'_settings_eV": [1.22, 1.3]}}, "cell 3": {"search": "The potential tried 71 windows and relaxed 25 hops among 35 sites, in 15,486 force calls. The path repeats after 11.6 Å. DFT was run at 3 of its 9 tops, and at 0 of rival paths.", "highest_top": {"energy_above_the_free_gas_eV": {"r²SCAN+rVV10": 0.54, "rev-vdW-DF2": 0.77, "PBE0-D3(BJ)": 0.75, "r²SCAN": 0.92}, "r²SCAN+rVV10": {"it_is": "a converged saddle", "zero-point_energy_above_the_free_gas's_eV": 0.05, "gas's_wavenumbers_per_cm": [170, 180, 230, 270, 620, 630, 1350, 2410], "gas's_bonds_Å": [1.166, 1.169], "nearest_contacts_Å": "C···O 2.55, O···O 2.58, O···O 2.63, C···O 2.64, O···O 2.68, O···O 2.77", "gas's_Bader_charge": -0.04, "from_its_centre_to_the_untouched_film's_nearest_atom_Å": 2.42, "film's_largest_move_Å": "O 0.29", "film's_strain_energy_eV": 0.31, "film's_bonds_changed": "none", "gas's_atoms_from_its_centre_Å": "C 0.01 0.01 0.00; O 0.58 -0.57 -0.84; O -0.59 0.56 0.84", "film's_atoms_within_4_Å_of_that_centre": "O 1.98 0.83 1.41; O -1.48 -2.08 0.60; O 1.13 -2.00 1.30; O -0.72 1.08 -2.35; O -2.53 -0.61 -1.44; Si -0.36 -2.45 1.71; Si -2.26 0.91 -1.84; O 2.56 1.35 -1.12; Si 3.07 0.61 0.21; O -2.46 1.88 -0.56; Si -2.29 -2.09 -0.79; O -0.22 3.30 -0.29; O 3.24 -0.99 0.08; O -0.73 -1.65 3.06; Si 2.70 -2.20 1.03; Si 1.93 2.10 2.42; O -1.43 -3.00 -1.81; Si -1.79 3.36 -0.66"}}, "barrier_to_diffusion_eV": {"r²SCAN+rVV10": 1.11, "rev-vdW-DF2": 1.17, "PBE0-D3(BJ)": 1.16, "r²SCAN": 1.13}, "the_step_across_that_top_in_r²SCAN+rVV10": {"gas's_move_Å": 2.2, "film's_largest_move_Å": 0.3, "smallest_ring_found_that_the_gas_passes_through": "Si₇O₇", "top_above_the_minima_on_its_two_sides,_at_the_relaxations'_settings_eV": [0.15, 0.21]}}, "cell 4": {"search": "The potential tried 71 windows and relaxed 17 hops among 41 sites, in 15,951 force calls. The path repeats after 12.3 Å. DFT was run at 1 of its 7 tops, and at 0 of rival paths.", "highest_top": {"energy_above_the_free_gas_eV": {"r²SCAN+rVV10": 0.46, "rev-vdW-DF2": 0.62, "PBE0-D3(BJ)": 0.65, "r²SCAN": 0.82}, "r²SCAN+rVV10": {"it_is": "a converged saddle", "zero-point_energy_above_the_free_gas's_eV": 0.05, "gas's_wavenumbers_per_cm": [140, 180, 210, 260, 630, 630, 1360, 2420], "gas's_bonds_Å": [1.163, 1.172], "nearest_contacts_Å": "O···O 2.49, C···O 2.65, C···O 2.67, O···O 2.69, O···O 2.77, O···O 2.81", "gas's_Bader_charge": -0.03, "from_its_centre_to_the_untouched_film's_nearest_atom_Å": 2.5, "film's_largest_move_Å": "O 0.18", "film's_strain_energy_eV": 0.17, "film's_bonds_changed": "none", "gas's_atoms_from_its_centre_Å": "C 0.00 -0.01 -0.01; O -0.95 0.46 -0.49; O 0.96 -0.45 0.50", "film's_atoms_within_4_Å_of_that_centre": "O -1.09 0.82 2.26; O -1.90 -1.45 1.20; O 0.21 2.67 0.70; O 0.62 -2.30 -1.58; O -0.19 0.81 -2.83; Si -1.48 -0.72 2.57; Si -0.15 2.13 2.20; O -2.03 -1.85 -1.37; Si 1.64 2.79 -0.10; O 2.69 1.78 0.66; O 1.44 2.52 -1.66; Si 1.30 1.41 -2.82; Si -0.83 -2.39 -2.31; O 2.38 0.25 -2.47; Si -2.61 -2.33 0.07; O 1.29 1.76 2.86; O -0.25 -1.49 3.27; O 1.17 -3.08 1.73"}}, "barrier_to_diffusion_eV": {"r²SCAN+rVV10": 0.95, "rev-vdW-DF2": 1.05, "PBE0-D3(BJ)": 1.11, "r²SCAN": 1.04}, "the_step_across_that_top_in_r²SCAN+rVV10": {"gas's_move_Å": 3.3, "film's_largest_move_Å": 0.2, "smallest_ring_found_that_the_gas_passes_through": "Si₇O₇", "top_above_the_minima_on_its_two_sides,_at_the_relaxations'_settings_eV": [0.78, 0.51]}}, "cell 5": {"search": "The potential tried 71 windows and relaxed 16 hops among 25 sites, in 16,042 force calls. The path repeats after 11.9 Å. DFT was run at 1 of its 4 tops, and at 0 of rival paths.", "highest_top": {"energy_above_the_free_gas_eV": {"r²SCAN+rVV10": 0.73, "rev-vdW-DF2": 0.9, "PBE0-D3(BJ)": 0.88, "r²SCAN": 1.08}, "r²SCAN+rVV10": {"it_is": "a converged saddle", "zero-point_energy_above_the_free_gas's_eV": 0.04, "gas's_wavenumbers_per_cm": [90, 100, 240, 290, 620, 640, 1350, 2400], "gas's_bonds_Å": [1.167, 1.17], "nearest_contacts_Å": "C···O 2.44, O···O 2.55, O···O 2.58, O···O 2.66, O···O 2.98, O···O 3.04", "gas's_Bader_charge": -0.03, "from_its_centre_to_the_untouched_film's_nearest_atom_Å": 2.11, "film's_largest_move_Å": "O 0.49", "film's_strain_energy_eV": 0.52, "film's_bonds_changed": "none", "gas's_atoms_from_its_centre_Å": "C -0.01 0.00 0.01; O -0.76 -0.89 0.04; O 0.77 0.88 -0.04", "film's_atoms_within_4_Å_of_that_centre": "O -0.34 0.53 2.37; O 0.93 -1.80 -1.64; O 0.15 0.56 -2.61; O -2.58 0.64 1.04; Si 1.26 -0.61 -2.70; O 2.06 -0.64 2.25; Si 0.71 -0.44 3.10; Si -1.92 0.85 2.47; O 1.37 -3.12 0.64; Si 1.91 -2.82 -0.86; O 2.72 0.00 -2.24; Si -3.44 0.79 -0.31; O -2.76 1.85 -1.30; O 3.65 0.23 0.38; O 0.01 -1.87 3.26; O -3.70 -0.63 -1.05; Si 3.72 -0.53 -1.06"}}, "barrier_to_diffusion_eV": {"r²SCAN+rVV10": 1.2, "rev-vdW-DF2": 1.27, "PBE0-D3(BJ)": 1.29, "r²SCAN": 1.25}, "the_step_across_that_top_in_r²SCAN+rVV10": {"gas's_move_Å": 7.0, "film's_largest_move_Å": 0.1, "smallest_ring_found_that_the_gas_passes_through": "Si₈O₈", "top_above_the_minima_on_its_two_sides,_at_the_relaxations'_settings_eV": [1.2, 1.11]}}}, "run_times": ["r²SCAN+rVV10 relaxation and vibrations of the free gas, in VASP (3 atoms): 608 s on 16 vCPUs (Intel Xeon).", "single points in r²SCAN+rVV10, then rev-vdW-DF2, then r²SCAN, then PBE0-D3(BJ), in VASP, 16 runs (3 to 111 atoms): 222 to 1,744 s each on 16 vCPUs (AMD EPYC, Intel Xeon).", "r²SCAN+rVV10 relaxation of the film alone, in VASP, 7 runs (108 atoms): 242 to 429 s each on 16 vCPUs (AMD EPYC, Intel Xeon).", "the search for sites and paths with the learned potential PET-MAD-S 1.6, 5 runs (111 atoms): 2,863 to 3,614 s each on 16 vCPUs (AMD EPYC, Intel Xeon).", "r²SCAN+rVV10 relaxation of the gas at a site, in VASP, 18 runs (111 atoms): 229 to 1,121 s each on 16 vCPUs (AMD EPYC, Intel Xeon).", "r²SCAN+rVV10 search for the saddle at a top, in VASP, 9 runs (111 atoms): 349 to 1,244 s each on 16 vCPUs (AMD EPYC, Intel Xeon).", "r²SCAN+rVV10 relaxations from both sides of the highest top, in VASP, 5 runs (111 atoms): 842 to 3,222 s each on 16 vCPUs (AMD EPYC, Intel Xeon).", "single points in r²SCAN+rVV10, in VASP, 10 runs (108 atoms): 251 to 401 s each on 16 vCPUs (AMD EPYC, Intel Xeon).", "r²SCAN+rVV10 vibrations of the gas in the held film, in VASP, 10 runs (111 atoms): 898 to 2,337 s each on 16 vCPUs (AMD EPYC, Intel Xeon)."]}